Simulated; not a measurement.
{"material": "amorphous Si₀.₆Nb₀.₄O₂.₂ on GaN", "family": "amorphous insulators on GaN and silicon carbide", "design": {"channel": "GaN", "host": "Si", "guest": "Nb", "share": 0.4, "nitrogen": 0}, "what": "one periodic stack of amorphous Si₀.₆Nb₀.₄O₂.₂ and GaN(0001), with two interfaces", "formula": "Ga120Nb14H18N120O86Si21", "method": "Quenched from the melt with the learned potential PET-MAD, and partly relaxed in r²SCAN with the channel's inner planes held. The barriers use this stack's line-up, HSE06 edges for the channel, and dielectric-dependent PBE0 edges for the vibrating glass. The channel is two mirrored halves, whose backs are capped with hydrogen and face each other across a gap.", "check_against_measurements": {"summary": "Barriers for holes were compared with 18 photoemission values from three groups, mostly of simple oxides on GaN. A change of insulator within one group's values was 0.63 eV off, against 1.03 eV for predicting no change, but among the metal oxides alone it was hardly better than predicting no change. Barriers for electrons failed the same check (1.6 eV off, no better than no change), and oxynitrides, the interface's own dipole and the other properties are unchecked.", "properties": {"barrier for holes": {"bar": "missed, with an error in a change of 0.63 eV, where 0.5 was allowed and predicting no change gives 1.03", "least_change_taken_as_resolved": "0.65 eV"}}, "failed": {"barrier for electrons": "an error in a change of 1.63 eV, against a bar of 0.50 and 1.60 for predicting no change"}}, "known_limit": "Against 12 measured cases on GaN and SiC, ten of this method's conduction edges were within about 0.8 eV, as often high as low. MgO's was about 3 eV too low, and that of an oxide of Al and Ti 1.5 eV too high. So a change in the barrier for electrons between insulators was no better than predicting none.", "caveats": ["By our own rule, a cell is partly crystallised if its cations' strongest Bragg peak is over half a perfect crystal's. Glassy ones have 0.15 to 0.4 of it, and some lie between.", "The hybrid's gaps of these glasses can miss those of real films by about 2 eV either way. Silica's is 9.9 eV against a measured 8.9 (Afanas'ev and Stesmans, 2000), and MgO's barriers on GaN are 2.3 eV for holes and 0.1 for electrons, against a measured 1.2 and 2.8 (Supardan and colleagues, 2019)."], "against_photoemission": "This very pair wasn't compared. In the check's SiO₂ on GaN, the barrier for holes is within 0.1 eV of the median of 2 series of measurements (whose values span 1.2 eV). This design may miss by another amount.", "quench_ps": 13.8, "partly_crystallised": false, "strongest_bragg_peak_of_the_cations": 0.237, "barriers_ev": {"electrons": 1.517, "holes": 1.995}, "r2scan_gap_at_one_k_point_ev": 2.403, "largest_force_left_ev_angstrom": 0.563, "structure_from_learned_potential": {"lattice_angstrom": [[9.567, 5.524, 0.0], [-9.567, 5.524, 0.0], [0.0, 0.0, 47.544]], "sites_fractional": [["Ga", 0.0056, 0.5055, 0.5883], ["Ga", 0.1664, 0.834, 0.5905], ["Ga", 0.0021, 0.0028, 0.5881], ["Ga", 0.1729, 0.3383, 0.591], ["Ga", 0.3338, 0.6745, 0.5928], ["Ga", 0.3367, 0.1695, 0.5831], ["Ga", 0.5039, 0.5068, 0.5903], ["Ga", 0.6706, 0.8388, 0.5895], ["Ga", 0.5106, 0.0053, 0.5904], ["Ga", 0.671, 0.3368, 0.5903], ["Ga", 0.8362, 0.6704, 0.5908], ["Ga", 0.8374, 0.1725, 0.591], ["N", 0.1704, 0.6716, 0.5759], ["N", 0.3389, 0.0023, 0.5775], ["N", 0.17, 0.1702, 0.5761], ["N", 0.3366, 0.5078, 0.578], ["N", 0.5021, 0.835, 0.577], ["N", 0.5034, 0.3376, 0.5765], ["N", 0.6706, 0.6709, 0.5764], ["N", 0.8368, 0.0077, 0.5762], ["N", 0.6732, 0.1732, 0.5761], ["N", 0.8364, 0.5047, 0.577], ["N", 0.0028, 0.8357, 0.5761], ["N", 0.006, 0.3365, 0.5766], ["Ga", 0.1679, 0.6672, 0.5355], ["Ga", 0.334, 0.9982, 0.5352], ["Ga", 0.1655, 0.1674, 0.5346], ["Ga", 0.3337, 0.5019, 0.5365], ["Ga", 0.4998, 0.8326, 0.536], ["Ga", 0.5024, 0.3358, 0.5349], ["Ga", 0.6677, 0.6676, 0.5357], ["Ga", 0.833, 0.0013, 0.5354], ["Ga", 0.668, 0.1675, 0.5356], ["Ga", 0.8339, 0.5011, 0.5357], ["Ga", 0.0001, 0.8327, 0.5355], ["Ga", 0.0005, 0.3331, 0.5357], ["N", 0.0, 0.5, 0.5221], ["N", 0.1667, 0.8333, 0.5221], ["N", 0.0, 0.0, 0.5221], ["N", 0.1667, 0.3333, 0.5221], ["N", 0.3333, 0.6667, 0.5221], ["N", 0.3333, 0.1667, 0.5221], ["N", 0.5, 0.5, 0.5221], ["N", 0.6667, 0.8333, 0.5221], ["N", 0.5, 0.0, 0.5221], ["N", 0.6667, 0.3333, 0.5221], ["N", 0.8333, 0.6667, 0.5221], ["N", 0.8333, 0.1667, 0.5221], ["Ga", 0.0, 0.5, 0.4809], ["Ga", 0.1667, 0.8333, 0.4809], ["Ga", 0.0, 0.0, 0.4809], ["Ga", 0.1667, 0.3333, 0.4809], ["Ga", 0.3333, 0.6667, 0.4809], ["Ga", 0.3333, 0.1667, 0.4809], ["Ga", 0.5, 0.5, 0.4809], ["Ga", 0.6667, 0.8333, 0.4809], ["Ga", 0.5, 0.0, 0.4809], ["Ga", 0.6667, 0.3333, 0.4809], ["Ga", 0.8333, 0.6667, 0.4809], ["Ga", 0.8333, 0.1667, 0.4809], ["N", 0.1667, 0.6667, 0.4674], ["N", 0.3333, 1.0, 0.4674], ["N", 0.1667, 0.1667, 0.4674], ["N", 0.3333, 0.5, 0.4674], ["N", 0.5, 0.8333, 0.4674], ["N", 0.5, 0.3333, 0.4674], ["N", 0.6667, 0.6667, 0.4674], ["N", 0.8333, 1.0, 0.4674], ["N", 0.6667, 0.1667, 0.4674], ["N", 0.8333, 0.5, 0.4674], ["N", 0.0, 0.8333, 0.4674], ["N", 1.0, 0.3333, 0.4674], ["Ga", 0.1667, 0.6667, 0.4263], ["Ga", 0.3333, 1.0, 0.4263], ["Ga", 0.1667, 0.1667, 0.4263], ["Ga", 0.3333, 0.5, 0.4263], ["Ga", 0.5, 0.8333, 0.4263], ["Ga", 0.5, 0.3333, 0.4263], ["Ga", 0.6667, 0.6667, 0.4263], ["Ga", 0.8333, 1.0, 0.4263], ["Ga", 0.6667, 0.1667, 0.4263], ["Ga", 0.8333, 0.5, 0.4263], ["Ga", 0.0, 0.8333, 0.4263], ["Ga", 1.0, 0.3333, 0.4263], ["N", 0.0, 0.5, 0.4128], ["N", 0.1667, 0.8333, 0.4128], ["N", 0.0, 0.0, 0.4128], ["N", 0.1667, 0.3333, 0.4128], ["N", 0.3333, 0.6667, 0.4128], ["N", 0.3333, 0.1667, 0.4128], ["N", 0.5, 0.5, 0.4128], ["N", 0.6667, 0.8333, 0.4128], ["N", 0.5, 0.0, 0.4128], ["N", 0.6667, 0.3333, 0.4128], ["N", 0.8333, 0.6667, 0.4128], ["N", 0.8333, 0.1667, 0.4128], ["Ga", 0.0, 0.5, 0.3716], ["Ga", 0.1667, 0.8333, 0.3716], ["Ga", 0.0, 0.0, 0.3716], ["Ga", 0.1667, 0.3333, 0.3716], ["Ga", 0.3333, 0.6667, 0.3716], ["Ga", 0.3333, 0.1667, 0.3716], ["Ga", 0.5, 0.5, 0.3716], ["Ga", 0.6667, 0.8333, 0.3716], ["Ga", 0.5, 0.0, 0.3716], ["Ga", 0.6667, 0.3333, 0.3716], ["Ga", 0.8333, 0.6667, 0.3716], ["Ga", 0.8333, 0.1667, 0.3716], ["N", 0.1667, 0.6667, 0.3582], ["N", 0.3333, 1.0, 0.3582], ["N", 0.1667, 0.1667, 0.3582], ["N", 0.3333, 0.5, 0.3582], ["N", 0.5, 0.8333, 0.3582], ["N", 0.5, 0.3333, 0.3582], ["N", 0.6667, 0.6667, 0.3582], ["N", 0.8333, 1.0, 0.3582], ["N", 0.6667, 0.1667, 0.3582], ["N", 0.8333, 0.5, 0.3582], ["N", 0.0, 0.8333, 0.3582], ["N", 1.0, 0.3333, 0.3582], ["H", 0.3333, 1.0, 0.3367], ["H", 0.1667, 0.1667, 0.3367], ["H", 0.3333, 0.5, 0.3367], ["H", 0.5, 0.8333, 0.3367], ["H", 0.6667, 0.6667, 0.3367], ["H", 0.6667, 0.1667, 0.3367], ["H", 0.8333, 0.5, 0.3367], ["H", 0.0, 0.8333, 0.3367], ["H", 1.0, 0.3333, 0.3367], ["Ga", 0.9955, 0.4968, 0.9983], ["Ga", 0.1583, 0.8349, 0.0004], ["Ga", 0.9896, 0.993, 0.0013], ["Ga", 0.1602, 0.3246, 0.9991], ["Ga", 0.3288, 0.6564, 0.9951], ["Ga", 0.3317, 0.1633, 0.0041], ["Ga", 0.4947, 0.4951, 0.0008], ["Ga", 0.6633, 0.8347, 0.9957], ["Ga", 0.4907, 0.9944, 0.0003], ["Ga", 0.6612, 0.3305, 0.0036], ["Ga", 0.832, 0.6626, 0.0014], ["Ga", 0.8212, 0.1594, 0.0014], ["N", 0.1657, 0.6667, 0.0104], ["N", 0.3267, 0.994, 0.0148], ["N", 0.1597, 0.1599, 0.0139], ["N", 0.325, 0.4941, 0.0128], ["N", 0.4919, 0.8253, 0.011], ["N", 0.4966, 0.3335, 0.0157], ["N", 0.6629, 0.6665, 0.0115], ["N", 0.8237, 0.9948, 0.0138], ["N", 0.6557, 0.1601, 0.0154], ["N", 0.8326, 0.4958, 0.0142], ["N", 0.9952, 0.8306, 0.0158], ["N", 0.9943, 0.3279, 0.012], ["Ga", 0.1676, 0.667, 0.0531], ["Ga", 0.3328, 0.9985, 0.0553], ["Ga", 0.165, 0.1658, 0.0548], ["Ga", 0.332, 0.4998, 0.054], ["Ga", 0.499, 0.8315, 0.053], ["Ga", 0.5001, 0.3342, 0.0559], ["Ga", 0.6666, 0.6679, 0.0536], ["Ga", 0.8312, 0.9984, 0.0545], ["Ga", 0.6651, 0.1652, 0.0554], ["Ga", 0.8344, 0.5001, 0.0549], ["Ga", 0.0001, 0.8334, 0.0555], ["Ga", 0.9994, 0.3327, 0.0539], ["N", 0.0, 0.5, 0.0681], ["N", 0.1667, 0.8333, 0.0681], ["N", 0.0, 0.0, 0.0681], ["N", 0.1667, 0.3333, 0.0681], ["N", 0.3333, 0.6667, 0.0681], ["N", 0.3333, 0.1667, 0.0681], ["N", 0.5, 0.5, 0.0681], ["N", 0.6667, 0.8333, 0.0681], ["N", 0.5, 0.0, 0.0681], ["N", 0.6667, 0.3333, 0.0681], ["N", 0.8333, 0.6667, 0.0681], ["N", 0.8333, 0.1667, 0.0681], ["Ga", 0.0, 0.5, 0.1093], ["Ga", 0.1667, 0.8333, 0.1093], ["Ga", 0.0, 0.0, 0.1093], ["Ga", 0.1667, 0.3333, 0.1093], ["Ga", 0.3333, 0.6667, 0.1093], ["Ga", 0.3333, 0.1667, 0.1093], ["Ga", 0.5, 0.5, 0.1093], ["Ga", 0.6667, 0.8333, 0.1093], ["Ga", 0.5, 0.0, 0.1093], ["Ga", 0.6667, 0.3333, 0.1093], ["Ga", 0.8333, 0.6667, 0.1093], ["Ga", 0.8333, 0.1667, 0.1093], ["N", 0.1667, 0.6667, 0.1227], ["N", 0.3333, 1.0, 0.1227], ["N", 0.1667, 0.1667, 0.1227], ["N", 0.3333, 0.5, 0.1227], ["N", 0.5, 0.8333, 0.1227], ["N", 0.5, 0.3333, 0.1227], ["N", 0.6667, 0.6667, 0.1227], ["N", 0.8333, 1.0, 0.1227], ["N", 0.6667, 0.1667, 0.1227], ["N", 0.8333, 0.5, 0.1227], ["N", 0.0, 0.8333, 0.1227], ["N", 1.0, 0.3333, 0.1227], ["Ga", 0.1667, 0.6667, 0.1639], ["Ga", 0.3333, 1.0, 0.1639], ["Ga", 0.1667, 0.1667, 0.1639], ["Ga", 0.3333, 0.5, 0.1639], ["Ga", 0.5, 0.8333, 0.1639], ["Ga", 0.5, 0.3333, 0.1639], ["Ga", 0.6667, 0.6667, 0.1639], ["Ga", 0.8333, 1.0, 0.1639], ["Ga", 0.6667, 0.1667, 0.1639], ["Ga", 0.8333, 0.5, 0.1639], ["Ga", 0.0, 0.8333, 0.1639], ["Ga", 1.0, 0.3333, 0.1639], ["N", 0.0, 0.5, 0.1773], ["N", 0.1667, 0.8333, 0.1773], ["N", 0.0, 0.0, 0.1773], ["N", 0.1667, 0.3333, 0.1773], ["N", 0.3333, 0.6667, 0.1773], ["N", 0.3333, 0.1667, 0.1773], ["N", 0.5, 0.5, 0.1773], ["N", 0.6667, 0.8333, 0.1773], ["N", 0.5, 0.0, 0.1773], ["N", 0.6667, 0.3333, 0.1773], ["N", 0.8333, 0.6667, 0.1773], ["N", 0.8333, 0.1667, 0.1773], ["Ga", 0.0, 0.5, 0.2185], ["Ga", 0.1667, 0.8333, 0.2185], ["Ga", 0.0, 0.0, 0.2185], ["Ga", 0.1667, 0.3333, 0.2185], ["Ga", 0.3333, 0.6667, 0.2185], ["Ga", 0.3333, 0.1667, 0.2185], ["Ga", 0.5, 0.5, 0.2185], ["Ga", 0.6667, 0.8333, 0.2185], ["Ga", 0.5, 0.0, 0.2185], ["Ga", 0.6667, 0.3333, 0.2185], ["Ga", 0.8333, 0.6667, 0.2185], ["Ga", 0.8333, 0.1667, 0.2185], ["N", 0.1667, 0.6667, 0.232], ["N", 0.3333, 1.0, 0.232], ["N", 0.1667, 0.1667, 0.232], ["N", 0.3333, 0.5, 0.232], ["N", 0.5, 0.8333, 0.232], ["N", 0.5, 0.3333, 0.232], ["N", 0.6667, 0.6667, 0.232], ["N", 0.8333, 1.0, 0.232], ["N", 0.6667, 0.1667, 0.232], ["N", 0.8333, 0.5, 0.232], ["N", 0.0, 0.8333, 0.232], ["N", 1.0, 0.3333, 0.232], ["H", 0.3333, 1.0, 0.2534], ["H", 0.1667, 0.1667, 0.2534], ["H", 0.3333, 0.5, 0.2534], ["H", 0.5, 0.8333, 0.2534], ["H", 0.6667, 0.6667, 0.2534], ["H", 0.6667, 0.1667, 0.2534], ["H", 0.8333, 0.5, 0.2534], ["H", 0.0, 0.8333, 0.2534], ["H", 1.0, 0.3333, 0.2534], ["Nb", 0.4859, 0.1975, 0.7505], ["Si", 0.8647, 0.4533, 0.8128], ["O", 0.7216, 0.4422, 0.8021], ["O", 0.0843, 0.1177, 0.7241], ["O", 0.3654, 0.4367, 0.6726], ["O", 0.7545, 0.1177, 0.9652], ["O", 0.1675, 0.2841, 0.9604], ["O", 0.41, 0.7755, 0.7113], ["O", 0.1426, 0.8981, 0.9625], ["O", 0.7321, 0.892, 0.7225], ["O", 0.4596, 0.0008, 0.9615], ["Si", 0.6282, 0.881, 0.9254], ["O", 0.0015, 0.5345, 0.8998], ["Si", 0.3437, 0.3534, 0.8325], ["O", 0.4737, 0.354, 0.7372], ["O", 0.6135, 0.8155, 0.9574], ["Si", 0.292, 0.1085, 0.7993], ["O", 0.7096, 0.8605, 0.6274], ["O", 0.8442, 0.6961, 0.6297], ["O", 0.4035, 0.03, 0.8486], ["O", 0.7891, 0.7462, 0.8713], ["O", 0.9419, 0.8075, 0.9182], ["Nb", 0.8501, 0.8509, 0.6462], ["O", 0.8541, 0.4038, 0.8451], ["O", 0.3325, 0.9323, 0.8991], ["Si", 0.0985, 0.1397, 0.7577], ["O", 0.7528, 0.6712, 0.819], ["Nb", 0.4685, 0.581, 0.9301], ["O", 0.7176, 0.1112, 0.8043], ["O", 0.5131, 0.4344, 0.8311], ["O", 0.6492, 0.8525, 0.7826], ["O", 0.2427, 0.7513, 0.8354], ["Si", 0.4871, 0.504, 0.7482], ["O", 0.8248, 0.3876, 0.6738], ["O", 0.8922, 0.3603, 0.7898], ["Si", 0.6341, 0.521, 0.8075], ["O", 0.9345, 0.9415, 0.9648], ["O", 0.2359, 0.9466, 0.8055], ["Nb", 0.5683, 0.7774, 0.7006], ["O", 0.4669, 0.4698, 0.9625], ["O", 0.1678, 0.7036, 0.6776], ["O", 0.6119, 0.0131, 0.916], ["O", 0.8705, 0.2114, 0.6299], ["O", 0.2349, 0.1344, 0.7692], ["O", 0.8131, 0.9357, 0.8312], ["O", 0.5727, 0.5356, 0.7777], ["Nb", 0.3162, 0.9875, 0.9345], ["O", 0.2326, 0.5159, 0.9007], ["O", 0.996, 0.989, 0.6264], ["O", 0.1914, 0.3232, 0.6285], ["O", 0.8112, 0.2948, 0.9198], ["Si", 0.5433, 0.0163, 0.6596], ["O", 0.679, 0.3404, 0.628], ["Nb", 0.1492, 0.5826, 0.9306], ["O", 0.6691, 0.2409, 0.7568], ["Si", 0.2522, 0.7777, 0.6484], ["Si", 0.1739, 0.4258, 0.8716], ["O", 0.3758, 0.9194, 0.6653], ["O", 0.4941, 0.7445, 0.9109], ["O", 0.1033, 0.2813, 0.769], ["Si", 0.5255, 0.5093, 0.6608], ["O", 0.2196, 0.7641, 0.9358], ["O", 0.2758, 0.368, 0.8615], ["O", 0.093, 0.3562, 0.6751], ["Si", 0.2265, 0.4362, 0.7798], ["O", 0.6641, 0.2415, 0.8766], ["O", 0.6173, 0.9402, 0.6762], ["O", 0.3171, 0.6002, 0.9556], ["O", 0.2757, 0.1872, 0.826], ["O", 0.6572, 0.6363, 0.9196], ["O", 0.0268, 0.5065, 0.627], ["O", 0.6088, 0.6745, 0.6712], ["O", 0.5231, 0.5029, 0.6275], ["O", 0.889, 0.676, 0.9653], ["O", 0.2206, 0.0929, 0.9211], ["O", 0.4952, 0.1585, 0.9194], ["Si", 0.1519, 0.6026, 0.8201], ["O", 0.8224, 0.1379, 0.7547], ["Nb", 0.5188, 0.0633, 0.8813], ["O", 0.324, 0.7043, 0.6307], ["O", 0.7706, 0.9046, 0.9107], ["Nb", 0.8782, 0.3642, 0.8829], ["Nb", 0.6312, 0.9293, 0.8241], ["O", 0.1689, 0.9518, 0.7003], ["Si", 0.7726, 0.2137, 0.7777], ["O", 0.6, 0.4239, 0.6733], ["Nb", 0.2542, 0.8381, 0.7092], ["Si", 0.6649, 0.3308, 0.6614], ["Si", 0.2107, 0.3206, 0.6619], ["Nb", 0.2978, 0.2616, 0.9408], ["O", 0.9352, 0.9329, 0.6824], ["O", 0.0102, 0.3037, 0.8789], ["O", 0.5552, 0.6247, 0.7252], ["Si", 0.7923, 0.7721, 0.9047], ["O", 0.1486, 0.4993, 0.8446], ["O", 0.0074, 0.6011, 0.8128], ["O", 0.5827, 0.1693, 0.6724], ["O", 0.6634, 0.3234, 0.9653], ["O", 0.4033, 0.0371, 0.7308], ["O", 0.1607, 0.744, 0.7374], ["O", 0.0291, 0.492, 0.96], ["Nb", 0.9564, 0.3657, 0.6527], ["Si", 0.9739, 0.8304, 0.9519], ["O", 0.1915, 0.555, 0.7904], ["O", 0.5663, 0.0251, 0.6264], ["Si", 0.0916, 0.0402, 0.6949], ["O", 0.3633, 0.1767, 0.9658], ["O", 0.4587, 0.9014, 0.808], ["Si", 0.3353, 0.9086, 0.8246], ["O", 0.1697, 0.8298, 0.6284], ["O", 0.1764, 0.1683, 0.673], ["O", 0.3357, 0.488, 0.7541], ["O", 0.4554, 0.1784, 0.7897], ["O", 0.298, 0.4136, 0.8069], ["Nb", 0.6612, 0.1863, 0.9433], ["O", 0.9655, 0.9997, 0.7711], ["Si", 0.7374, 0.7729, 0.8413], ["O", 0.575, 0.74, 0.838], ["O", 0.3858, 0.4048, 0.9126], ["O", 0.6053, 0.9797, 0.8602], ["Nb", 0.7853, 0.9548, 0.7587]]}, "structure_after_r2scan": {"lattice_angstrom": [[9.567, 5.524, 0.0], [-9.567, 5.524, 0.0], [0.0, 0.0, 47.544]], "sites_fractional": [["Ga", 0.006, 0.5048, 0.5886], ["Ga", 0.1669, 0.8335, 0.5905], ["Ga", 0.0014, 0.0015, 0.5889], ["Ga", 0.1731, 0.3379, 0.5912], ["Ga", 0.334, 0.6739, 0.5927], ["Ga", 0.3367, 0.1693, 0.5838], ["Ga", 0.5042, 0.5064, 0.5905], ["Ga", 0.6704, 0.8383, 0.5896], ["Ga", 0.5108, 0.0051, 0.5904], ["Ga", 0.6703, 0.3361, 0.5902], ["Ga", 0.8361, 0.6702, 0.5911], ["Ga", 0.8375, 0.1725, 0.5913], ["N", 0.1704, 0.6709, 0.5759], ["N", 0.3392, 0.0023, 0.5775], ["N", 0.1694, 0.1693, 0.5765], ["N", 0.3369, 0.5072, 0.578], ["N", 0.5022, 0.8348, 0.5769], ["N", 0.5033, 0.3375, 0.5765], ["N", 0.6709, 0.6707, 0.5765], ["N", 0.8372, 0.0076, 0.5764], ["N", 0.6735, 0.1729, 0.5761], ["N", 0.8367, 0.5043, 0.5772], ["N", 0.003, 0.8353, 0.5763], ["N", 0.0063, 0.3363, 0.5768], ["Ga", 0.1678, 0.6671, 0.5355], ["Ga", 0.3342, 0.9984, 0.5354], ["Ga", 0.1654, 0.1672, 0.5349], ["Ga", 0.3338, 0.5019, 0.5366], ["Ga", 0.4998, 0.8325, 0.5361], ["Ga", 0.5022, 0.3357, 0.535], ["Ga", 0.6678, 0.6676, 0.5358], ["Ga", 0.8332, 0.0014, 0.5357], ["Ga", 0.6682, 0.1675, 0.5357], ["Ga", 0.8341, 0.5013, 0.536], ["Ga", 0.0, 0.8327, 0.5357], ["Ga", 0.0005, 0.3332, 0.5359], ["N", 0.0, 0.5, 0.5221], ["N", 0.1667, 0.8333, 0.5221], ["N", 0.0, 0.0, 0.5221], ["N", 0.1667, 0.3333, 0.5221], ["N", 0.3333, 0.6667, 0.5221], ["N", 0.3333, 0.1667, 0.5221], ["N", 0.5, 0.5, 0.5221], ["N", 0.6667, 0.8333, 0.5221], ["N", 0.5, 0.0, 0.5221], ["N", 0.6667, 0.3333, 0.5221], ["N", 0.8333, 0.6667, 0.5221], ["N", 0.8333, 0.1667, 0.5221], ["Ga", 0.0, 0.5, 0.4809], ["Ga", 0.1667, 0.8333, 0.4809], ["Ga", 0.0, 0.0, 0.4809], ["Ga", 0.1667, 0.3333, 0.4809], ["Ga", 0.3333, 0.6667, 0.4809], ["Ga", 0.3333, 0.1667, 0.4809], ["Ga", 0.5, 0.5, 0.4809], ["Ga", 0.6667, 0.8333, 0.4809], ["Ga", 0.5, 0.0, 0.4809], ["Ga", 0.6667, 0.3333, 0.4809], ["Ga", 0.8333, 0.6667, 0.4809], ["Ga", 0.8333, 0.1667, 0.4809], ["N", 0.1667, 0.6667, 0.4674], ["N", 0.3333, 1.0, 0.4674], ["N", 0.1667, 0.1667, 0.4674], ["N", 0.3333, 0.5, 0.4674], ["N", 0.5, 0.8333, 0.4674], ["N", 0.5, 0.3333, 0.4674], ["N", 0.6667, 0.6667, 0.4674], ["N", 0.8333, 1.0, 0.4674], ["N", 0.6667, 0.1667, 0.4674], ["N", 0.8333, 0.5, 0.4674], ["N", 0.0, 0.8333, 0.4674], ["N", 1.0, 0.3333, 0.4674], ["Ga", 0.1667, 0.6667, 0.4263], ["Ga", 0.3333, 1.0, 0.4263], ["Ga", 0.1667, 0.1667, 0.4263], ["Ga", 0.3333, 0.5, 0.4263], ["Ga", 0.5, 0.8333, 0.4263], ["Ga", 0.5, 0.3333, 0.4263], ["Ga", 0.6667, 0.6667, 0.4263], ["Ga", 0.8333, 1.0, 0.4263], ["Ga", 0.6667, 0.1667, 0.4263], ["Ga", 0.8333, 0.5, 0.4263], ["Ga", 0.0, 0.8333, 0.4263], ["Ga", 1.0, 0.3333, 0.4263], ["N", 0.0, 0.5, 0.4128], ["N", 0.1667, 0.8333, 0.4128], ["N", 0.0, 0.0, 0.4128], ["N", 0.1667, 0.3333, 0.4128], ["N", 0.3333, 0.6667, 0.4128], ["N", 0.3333, 0.1667, 0.4128], ["N", 0.5, 0.5, 0.4128], ["N", 0.6667, 0.8333, 0.4128], ["N", 0.5, 0.0, 0.4128], ["N", 0.6667, 0.3333, 0.4128], ["N", 0.8333, 0.6667, 0.4128], ["N", 0.8333, 0.1667, 0.4128], ["Ga", 0.0, 0.5, 0.3716], ["Ga", 0.1667, 0.8333, 0.3716], ["Ga", 0.0, 0.0, 0.3716], ["Ga", 0.1667, 0.3333, 0.3716], ["Ga", 0.3333, 0.6667, 0.3716], ["Ga", 0.3333, 0.1667, 0.3716], ["Ga", 0.5, 0.5, 0.3716], ["Ga", 0.6667, 0.8333, 0.3716], ["Ga", 0.5, 0.0, 0.3716], ["Ga", 0.6667, 0.3333, 0.3716], ["Ga", 0.8333, 0.6667, 0.3716], ["Ga", 0.8333, 0.1667, 0.3716], ["N", 0.1667, 0.6667, 0.3582], ["N", 0.3333, 1.0, 0.3582], ["N", 0.1667, 0.1667, 0.3582], ["N", 0.3333, 0.5, 0.3582], ["N", 0.5, 0.8333, 0.3582], ["N", 0.5, 0.3333, 0.3582], ["N", 0.6667, 0.6667, 0.3582], ["N", 0.8333, 1.0, 0.3582], ["N", 0.6667, 0.1667, 0.3582], ["N", 0.8333, 0.5, 0.3582], ["N", 0.0, 0.8333, 0.3582], ["N", 1.0, 0.3333, 0.3582], ["H", 0.3333, 1.0, 0.3367], ["H", 0.1667, 0.1667, 0.3367], ["H", 0.3333, 0.5, 0.3367], ["H", 0.5, 0.8333, 0.3367], ["H", 0.6667, 0.6667, 0.3367], ["H", 0.6667, 0.1667, 0.3367], ["H", 0.8333, 0.5, 0.3367], ["H", 0.0, 0.8333, 0.3367], ["H", 1.0, 0.3333, 0.3367], ["Ga", 0.9957, 0.4981, 0.9988], ["Ga", 0.1604, 0.8349, 0.0006], ["Ga", 0.9919, 0.9948, 0.0008], ["Ga", 0.1612, 0.325, 0.9987], ["Ga", 0.3285, 0.6571, 0.9957], ["Ga", 0.3326, 0.1646, 0.0038], ["Ga", 0.4968, 0.4994, 0.0016], ["Ga", 0.6624, 0.833, 0.9968], ["Ga", 0.4904, 0.9929, 0.9999], ["Ga", 0.6628, 0.331, 0.0008], ["Ga", 0.8312, 0.6644, 0.0021], ["Ga", 0.8187, 0.159, 0.0002], ["N", 0.166, 0.6665, 0.011], ["N", 0.3278, 0.9959, 0.0148], ["N", 0.1615, 0.1616, 0.0138], ["N", 0.3248, 0.494, 0.0129], ["N", 0.4927, 0.8254, 0.0116], ["N", 0.4995, 0.335, 0.0145], ["N", 0.664, 0.6685, 0.0129], ["N", 0.8253, 0.9966, 0.0131], ["N", 0.6545, 0.1611, 0.0145], ["N", 0.8315, 0.496, 0.0138], ["N", 0.9968, 0.8322, 0.0157], ["N", 0.9935, 0.3273, 0.0114], ["Ga", 0.1676, 0.6671, 0.0534], ["Ga", 0.333, 0.9989, 0.0552], ["Ga", 0.1654, 0.1661, 0.0548], ["Ga", 0.3316, 0.4996, 0.0541], ["Ga", 0.4989, 0.8317, 0.0533], ["Ga", 0.5009, 0.3343, 0.0552], ["Ga", 0.6666, 0.6681, 0.0542], ["Ga", 0.8315, 0.9988, 0.0542], ["Ga", 0.6647, 0.1658, 0.0549], ["Ga", 0.8336, 0.4995, 0.0547], ["Ga", 0.0002, 0.8337, 0.0555], ["Ga", 0.9993, 0.3323, 0.0536], ["N", 0.0, 0.5, 0.0681], ["N", 0.1667, 0.8333, 0.0681], ["N", 0.0, 0.0, 0.0681], ["N", 0.1667, 0.3333, 0.0681], ["N", 0.3333, 0.6667, 0.0681], ["N", 0.3333, 0.1667, 0.0681], ["N", 0.5, 0.5, 0.0681], ["N", 0.6667, 0.8333, 0.0681], ["N", 0.5, 0.0, 0.0681], ["N", 0.6667, 0.3333, 0.0681], ["N", 0.8333, 0.6667, 0.0681], ["N", 0.8333, 0.1667, 0.0681], ["Ga", 0.0, 0.5, 0.1093], ["Ga", 0.1667, 0.8333, 0.1093], ["Ga", 0.0, 0.0, 0.1093], ["Ga", 0.1667, 0.3333, 0.1093], ["Ga", 0.3333, 0.6667, 0.1093], ["Ga", 0.3333, 0.1667, 0.1093], ["Ga", 0.5, 0.5, 0.1093], ["Ga", 0.6667, 0.8333, 0.1093], ["Ga", 0.5, 0.0, 0.1093], ["Ga", 0.6667, 0.3333, 0.1093], ["Ga", 0.8333, 0.6667, 0.1093], ["Ga", 0.8333, 0.1667, 0.1093], ["N", 0.1667, 0.6667, 0.1227], ["N", 0.3333, 1.0, 0.1227], ["N", 0.1667, 0.1667, 0.1227], ["N", 0.3333, 0.5, 0.1227], ["N", 0.5, 0.8333, 0.1227], ["N", 0.5, 0.3333, 0.1227], ["N", 0.6667, 0.6667, 0.1227], ["N", 0.8333, 1.0, 0.1227], ["N", 0.6667, 0.1667, 0.1227], ["N", 0.8333, 0.5, 0.1227], ["N", 0.0, 0.8333, 0.1227], ["N", 1.0, 0.3333, 0.1227], ["Ga", 0.1667, 0.6667, 0.1639], ["Ga", 0.3333, 1.0, 0.1639], ["Ga", 0.1667, 0.1667, 0.1639], ["Ga", 0.3333, 0.5, 0.1639], ["Ga", 0.5, 0.8333, 0.1639], ["Ga", 0.5, 0.3333, 0.1639], ["Ga", 0.6667, 0.6667, 0.1639], ["Ga", 0.8333, 1.0, 0.1639], ["Ga", 0.6667, 0.1667, 0.1639], ["Ga", 0.8333, 0.5, 0.1639], ["Ga", 0.0, 0.8333, 0.1639], ["Ga", 1.0, 0.3333, 0.1639], ["N", 0.0, 0.5, 0.1773], ["N", 0.1667, 0.8333, 0.1773], ["N", 0.0, 0.0, 0.1773], ["N", 0.1667, 0.3333, 0.1773], ["N", 0.3333, 0.6667, 0.1773], ["N", 0.3333, 0.1667, 0.1773], ["N", 0.5, 0.5, 0.1773], ["N", 0.6667, 0.8333, 0.1773], ["N", 0.5, 0.0, 0.1773], ["N", 0.6667, 0.3333, 0.1773], ["N", 0.8333, 0.6667, 0.1773], ["N", 0.8333, 0.1667, 0.1773], ["Ga", 0.0, 0.5, 0.2185], ["Ga", 0.1667, 0.8333, 0.2185], ["Ga", 0.0, 0.0, 0.2185], ["Ga", 0.1667, 0.3333, 0.2185], ["Ga", 0.3333, 0.6667, 0.2185], ["Ga", 0.3333, 0.1667, 0.2185], ["Ga", 0.5, 0.5, 0.2185], ["Ga", 0.6667, 0.8333, 0.2185], ["Ga", 0.5, 0.0, 0.2185], ["Ga", 0.6667, 0.3333, 0.2185], ["Ga", 0.8333, 0.6667, 0.2185], ["Ga", 0.8333, 0.1667, 0.2185], ["N", 0.1667, 0.6667, 0.232], ["N", 0.3333, 1.0, 0.232], ["N", 0.1667, 0.1667, 0.232], ["N", 0.3333, 0.5, 0.232], ["N", 0.5, 0.8333, 0.232], ["N", 0.5, 0.3333, 0.232], ["N", 0.6667, 0.6667, 0.232], ["N", 0.8333, 1.0, 0.232], ["N", 0.6667, 0.1667, 0.232], ["N", 0.8333, 0.5, 0.232], ["N", 0.0, 0.8333, 0.232], ["N", 1.0, 0.3333, 0.232], ["H", 0.3333, 1.0, 0.2534], ["H", 0.1667, 0.1667, 0.2534], ["H", 0.3333, 0.5, 0.2534], ["H", 0.5, 0.8333, 0.2534], ["H", 0.6667, 0.6667, 0.2534], ["H", 0.6667, 0.1667, 0.2534], ["H", 0.8333, 0.5, 0.2534], ["H", 0.0, 0.8333, 0.2534], ["H", 1.0, 0.3333, 0.2534], ["Nb", 0.4946, 0.2023, 0.748], ["Si", 0.8724, 0.4355, 0.8148], ["O", 0.7339, 0.4385, 0.8062], ["O", 0.0921, 0.1211, 0.7237], ["O", 0.3665, 0.4362, 0.6729], ["O", 0.737, 0.1123, 0.9648], ["O", 0.1684, 0.2837, 0.96], ["O", 0.4087, 0.768, 0.7109], ["O", 0.1398, 0.8782, 0.9622], ["O", 0.7153, 0.8994, 0.7263], ["O", 0.4255, 0.9562, 0.9625], ["Si", 0.6318, 0.8746, 0.9263], ["O", 0.0106, 0.5206, 0.8965], ["Si", 0.3589, 0.3561, 0.8324], ["O", 0.4689, 0.352, 0.736], ["O", 0.6243, 0.8173, 0.9583], ["Si", 0.2994, 0.1116, 0.7982], ["O", 0.7062, 0.8559, 0.6275], ["O", 0.8427, 0.6941, 0.6301], ["O", 0.4135, 0.0375, 0.85], ["O", 0.8039, 0.7486, 0.8703], ["O", 0.942, 0.801, 0.918], ["Nb", 0.8443, 0.8459, 0.6469], ["O", 0.853, 0.3511, 0.8438], ["O", 0.3582, 0.9192, 0.8981], ["Si", 0.0989, 0.1438, 0.7571], ["O", 0.7606, 0.6772, 0.8177], ["Nb", 0.4668, 0.5683, 0.9293], ["O", 0.7393, 0.0967, 0.7912], ["O", 0.5272, 0.441, 0.831], ["O", 0.6534, 0.8427, 0.7851], ["O", 0.2614, 0.7586, 0.8348], ["Si", 0.4975, 0.5057, 0.7483], ["O", 0.8239, 0.3858, 0.6735], ["O", 0.9037, 0.3649, 0.7877], ["Si", 0.649, 0.5217, 0.8074], ["O", 0.9614, 0.961, 0.963], ["O", 0.2483, 0.9518, 0.8058], ["Nb", 0.5702, 0.7773, 0.7014], ["O", 0.4845, 0.4998, 0.9633], ["O", 0.1666, 0.7005, 0.6773], ["O", 0.6219, 0.0099, 0.9162], ["O", 0.8705, 0.2122, 0.6301], ["O", 0.228, 0.129, 0.7698], ["O", 0.8312, 0.9438, 0.8308], ["O", 0.5882, 0.5255, 0.7768], ["Nb", 0.3153, 0.9656, 0.9339], ["O", 0.2498, 0.5053, 0.9034], ["O", 0.9902, 0.9843, 0.6271], ["O", 0.191, 0.3246, 0.6288], ["O", 0.8686, 0.2861, 0.9222], ["Si", 0.5441, 0.0127, 0.6596], ["O", 0.6723, 0.3344, 0.6278], ["Nb", 0.1486, 0.5709, 0.9313], ["O", 0.683, 0.2586, 0.7532], ["Si", 0.2524, 0.7757, 0.6483], ["Si", 0.1951, 0.4237, 0.8731], ["O", 0.3764, 0.9164, 0.6654], ["O", 0.4954, 0.7396, 0.9125], ["O", 0.1156, 0.2903, 0.7686], ["Si", 0.5268, 0.5087, 0.661], ["O", 0.2008, 0.7497, 0.9296], ["O", 0.3004, 0.3724, 0.8623], ["O", 0.0944, 0.3558, 0.6757], ["Si", 0.2377, 0.4417, 0.7807], ["O", 0.6833, 0.2518, 0.8872], ["O", 0.6183, 0.9373, 0.6762], ["O", 0.3083, 0.6005, 0.9563], ["O", 0.2918, 0.1908, 0.8258], ["O", 0.6533, 0.6249, 0.916], ["O", 0.0275, 0.5059, 0.6273], ["O", 0.6143, 0.6739, 0.6715], ["O", 0.5222, 0.5021, 0.6277], ["O", 0.8688, 0.6815, 0.9651], ["O", 0.2111, 0.0641, 0.9201], ["O", 0.4927, 0.1414, 0.9213], ["Si", 0.1648, 0.6031, 0.8229], ["O", 0.8532, 0.1675, 0.7458], ["Nb", 0.5292, 0.0628, 0.8822], ["O", 0.3235, 0.7017, 0.6306], ["O", 0.7707, 0.8953, 0.9104], ["Nb", 0.8964, 0.3454, 0.8832], ["Nb", 0.647, 0.9327, 0.8228], ["O", 0.1671, 0.9491, 0.6998], ["Si", 0.7985, 0.2319, 0.7695], ["O", 0.5981, 0.4193, 0.6733], ["Nb", 0.2521, 0.8359, 0.7086], ["Si", 0.6637, 0.3271, 0.6612], ["Si", 0.2111, 0.3202, 0.6622], ["Nb", 0.278, 0.2321, 0.9393], ["O", 0.932, 0.9329, 0.6831], ["O", 0.0354, 0.293, 0.8785], ["O", 0.5659, 0.6257, 0.7252], ["Si", 0.7937, 0.7643, 0.9039], ["O", 0.174, 0.5084, 0.8478], ["O", 0.0108, 0.5853, 0.8194], ["O", 0.5827, 0.1657, 0.6724], ["O", 0.6803, 0.3242, 0.9624], ["O", 0.4077, 0.037, 0.7302], ["O", 0.1599, 0.7422, 0.737], ["O", 0.0225, 0.5013, 0.9602], ["Nb", 0.9583, 0.3654, 0.653], ["Si", 0.9754, 0.8307, 0.9516], ["O", 0.1987, 0.556, 0.7926], ["O", 0.566, 0.0212, 0.6264], ["Si", 0.0908, 0.0392, 0.6946], ["O", 0.3629, 0.1743, 0.9652], ["O", 0.4805, 0.9258, 0.809], ["Si", 0.3489, 0.9186, 0.8253], ["O", 0.1717, 0.8297, 0.6283], ["O", 0.177, 0.1663, 0.6724], ["O", 0.3529, 0.5012, 0.7562], ["O", 0.461, 0.1831, 0.787], ["O", 0.3059, 0.4142, 0.8077], ["Nb", 0.6887, 0.2014, 0.9375], ["O", 0.9591, 0.0094, 0.7703], ["Si", 0.7552, 0.7811, 0.8407], ["O", 0.5929, 0.7564, 0.8401], ["O", 0.3868, 0.3799, 0.9148], ["O", 0.6381, 0.0158, 0.8577], ["Nb", 0.7802, 0.9768, 0.7614]]}, "definitions": "The barrier for holes is the channel's valence edge less the insulator's, and that for electrons is the insulator's conduction edge less the channel's. By our own rule, the glass's valence edge passes over one filled level for every 20 anions, which in oxides usually puts it 0.2 to 0.7 eV under the highest, and with nitrogen can put it further. Its conduction edge passes over up to as many empty levels that are spread over fewer than ten atoms.", "run_times": ["r²SCAN and HSE06 on the channel's crystal (4 atoms): 11 s on 16 vCPUs (Intel Xeon).", "melt, quench and vibrations of the glass with PET-MAD, 6 runs (112 atoms): 2,250 to 2,415 s each on 4 vCPUs (AMD EPYC).", "r²SCAN relaxation of the glass in the DFT code, 6 runs (112 atoms): 151 to 645 s each on 16 vCPUs (AMD EPYC, Intel Xeon).", "levels of the glass in the DFT code, once with HSE06 and twice with dielectric-dependent PBE0, 6 runs (112 atoms): 336 to 1,456 s each on 16 vCPUs (AMD EPYC, Intel Xeon).", "melt and quench of the insulator on the channel with PET-MAD, 10 runs (289 atoms): 721 to 1,954 s each on 16 vCPUs (AMD EPYC, Intel Xeon).", "r²SCAN relaxation of the stack in the DFT code, 10 runs (379 atoms): 291 to 763 s each on 16 vCPUs (AMD EPYC, Intel Xeon)."]}